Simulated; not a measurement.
{"formula": "Ti4SiN2S", "space_group": "P-6m2", "property": "optical response and colour of a metal", "method": {"name": "r²SCAN", "program": "dft", "known_error": "In our tests on 21 metals, its reflectance near 633 nm missed the measured one by 4 percentage points in the median, but by 19 to 28 in copper, TiN and AuAl₂, and in an earlier test by 38 in VN."}, "notes": ["The spectrum is that of independent particles, without local fields or spin–orbit coupling. The free electrons' damping isn't calculated, but taken as 0.1 eV. The transitions between bands are smeared by 0.1 eV, and their lifetimes, which would smooth peaks and dips, are left out.", "A reflectance is a flat surface's at normal incidence, and the colour is that of its mirror reflection in daylight. They and ε are means over polarisations. The film is free-standing and has that mean ε, and the sunlight is AM1.5G. The sphere is far smaller than the wavelength, and a value for a range is a mean over photon energy.", "The lowest plasmon is taken as the first energy at which ε₁ rises through zero with an ε₂ under 2, or under 5 if that zero is sharp. The strongest peak of energy loss can lie far higher. Over 8 eV ε₁ often grazes zero, so the plasmon can be many eV wide, and another zero could have counted. Its energy hasn't been tested against measurement."], "structure": {"cell": {"a": 3.102, "c": 11.787}, "sites": [["Ti", "2g", 0, 0, 0.3546], ["Ti", "2h", "1/3", "2/3", 0.1674], ["Si", "1a", 0, 0, 0], ["N", "2i", "2/3", "1/3", 0.2609], ["S", "1d", "1/3", "2/3", 0.5]], "relaxed_in": "r²SCAN", "starting_structure": "a calculated one from the Open Quantum Materials Database"}, "values": {"unscreened_plasma_energy_of_free_electrons_eV": 4.45, "least_unscreened_plasma_energy_over_polarisations_eV": 2.6, "polarisation_of_plasmon_and_onset": "across c", "lowest_plasmon_eV": 16.59, "interband_onset_eV": null, "reflectance_percent": {"450 nm": 48, "550 nm": 59, "633 nm": 60, "650 nm": 60}, "permittivity_at_633_nm": {"ε1": -5.0, "ε2": 22}, "interband_ε2": {"0.5 eV": 54, "0.75 eV": 49, "1 eV": 31, "1.25 eV": 31, "1.5 eV": 26, "2 eV": 21, "3 eV": 11, "5 eV": 9.0}, "plasmonic_quality_−ε1/ε2_at_633_nm": 0.23, "colour_CIELAB": {"L*": 81, "a*": -2, "b*": 9, "C*": 9}, "sunlight_absorbed_by_an_opaque_piece_percent": 40, "daylight_through_a_10_nm_film_percent": 24, "width_of_hyperbolic_range_eV": 0.0, "absorption_of_a_small_sphere_in_water_um2_per_um3": {"400 to 700 nm": 19, "700 to 1350 nm": 5.0}, "mean_interband_ε2_from_800_to_2500_nm": 37}, "ground_state": {"method": "r²SCAN", "program": "dft", "energy_above_hull_meV_per_atom": 78, "magnetic_order": "none"}, "notes_on_the_results": {"notes": ["The free electrons' plasma energy is 4.45 eV (5.1 across c and 2.6 along c). The plasmon is given for light polarised across c, where the crystal conducts best. That polarisation's ε₁ first rises through zero at 3.23 eV, but with an ε₂ of 7.5 that is too damped to count as a plasmon. The lowest zero that is sharp, or has little loss, is the plasmon at 16.59 eV.", "Up to 8 eV, the mean ε₂ of the transitions between bands has a local peak of 9.0 at 6.4 eV. For light polarised across c, the ε₂ of the transitions between bands is already over 1 at 0.3 eV, the lowest energy that is looked at, so no onset is given. A clear window, in which it stays under 1 just above the plasmon, is looked for only where the plasmon lies under 5 eV.", "The absorption of a small sphere of it in water has no strong, clear peak between 0.5 and 5 eV, but rises to 45 μm² per μm³ by 5 eV. The sphere's plasmon needs ε₁ near −3.5 and a small ε₂.", "From 3.23 eV to 4.23 eV, ε₁ is negative for one polarisation and positive for another, and that is the widest of several such stretches. But to count as hyperbolic it has to be larger in size than ε₂ in both, and no such range is 0.05 eV wide. Within that stretch it comes nearest at 3.60 eV, where ε is 2.5 + 8.8i across c and −3.4 + 8.7i along c."]}, "run_times": {"this_property": ["r²SCAN single point with independent-particle optics (8 atoms, 784 k-points, 87 bands, k·p interpolation between the k-points): 62 s on 4 vCPUs (AMD EPYC)."]}}